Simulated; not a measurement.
{"formula": "MnAu2Zn6", "space_group": "C2/m", "property": "magnetic ground state among collinear orders", "method": {"name": "r²SCAN", "program": "dft", "known_error": "On metals of V to Ni other than oxides and halides in our tests, it told rightly whether a magnet has a net moment or is an antiferromagnet in 82 of 96, made strong magnets' net moments 14% too large on average, and gave moments to 13 of 22 that have no magnetic order. Its competing phases and elements may have used any of our builds. Put on one zero, their energies agreed within 0.13 meV per atom in nine of ten, but about one magnetic run in fifty ended in another state."}, "notes": ["The moments are spins alone, and a site's is that within a sphere whose radius is about 0.4 of its atom's shortest bond.", "The values with spin–orbit coupling rest on a further run, with no atom moved and the spins started along c. All the others leave it out.", "Plain r²SCAN's moments in the antiferromagnetic metals that we tested were about right where the measured ones are large, but 1 to 2 μB too high where those are about 2 μB or less. Plain r²SCAN also gives moments, small or large, to many metals that have no magnetic order."], "caution": "Some of these results are doubtful; see the notes after them.", "structure": {"cell": {"a": 11.748, "b": 3.862, "c": 6.344, "beta": 110.81}, "sites": [["Mn", "2a", 0, 0, 0], ["Au", "4i", 0.4399, 0, 0.6754], ["Zn", "4i", 0.1089, 0, 0.6666], ["Zn", "4i", 0.2248, 0, 0.3338], ["Zn", "4i", 0.3283, 0, 1.0022]], "relaxed_in": "r²SCAN", "starting_structure": "a calculated one from the Alexandria database"}, "values": {"magnetic_order": "antiferromagnetic", "kind_of_order_is_decided_in_this_method": true, "net_moment_μB_per_formula_unit": 0.0, "site_moments_μB": {"Mn": [3.97, -3.97], "Au": [0.03, -0.03]}, "with_spin_orbit": {"sizes_of_spin_moments_μB": {"Mn": 3.97}}, "without_it_on_the_same_k_points": {"sizes_of_spin_moments_μB": {"Mn": 3.97}}, "list_of_orders": [{"order": "the ground state's order (spins opposed in none of the Mn–Mn pairs at 3.84 Å, none at 6.20 Å and all at 6.36 Å)", "energy_meV_per_magnetic_atom": -7.9}, {"order": "parallel spins", "energy_meV_per_magnetic_atom": 0}, {"order": "spins opposed in all of the Mn–Mn pairs at 3.84 Å, half at 6.20 Å and all at 6.36 Å", "energy_meV_per_magnetic_atom": 25}, {"order": "spins opposed in none of the Mn–Mn pairs at 3.84 Å, all at 6.20 Å and all at 6.36 Å", "energy_meV_per_magnetic_atom": 31}]}, "ground_state": {"method": "r²SCAN", "program": "dft", "energy_above_hull_meV_per_atom": 52}, "notes_on_the_results": {"notes": ["By their coarse meshes of k-points, the list's energies can be several meV off.", "Spins are parallel out to 6.18 Å, and opposed in all of the Mn–Mn pairs at 6.34 Å and in all at 7.21 Å. The spins form alternating (001) layers, 5.9 Å apart.", "This is the lowest state found from seven collinear starts. The list's distances and energies, per Mn, are from rougher runs with fewer k-points, on the structure relaxed from parallel spins. With the two compared states relaxed and with the full k-points, this state lies 9.3 meV per Mn below parallel spins. The list leaves out further states, from +35 up."]}}